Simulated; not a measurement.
{"material": "amorphous SiO₂/largely crystalline HfO₂ with an oxide layer of 50% Mg and 50% Sm", "family": "dipole layers between amorphous silica and largely crystalline hafnia", "design": {"dopant": "Mg", "codopant": "Sm", "share": 50}, "added_cations_1e14_per_cm2": {"Mg": 3.63, "Sm": 3.63}, "method": "Learned potentials made this structure. NEP89 quenched the two films, and PET-MAD relaxed them, and then, with every mass set to 25 u, melted the middle of the stack at 5000 K, held it at 3200 K for 4.5 ps, cooled it to 1400 K in 9 ps and then to 100 K, and relaxed it. r²SCAN in our DFT code at 500 eV (PAW, Γ point, dipole correction) then relaxed it for up to 12 steps, towards 0.12 eV/Å. Atoms tagged 0 stayed where the potentials put them, and those tagged 2 moved as one body. The undoped stacks' and crystalline oxides' values were calculated beforehand in our DFT code, with the same PAW files. A threshold shift is the vacuum step of a blank, which is the same stack with a layer of HfO₂, less this stack's. The learned potential is poor for open 4f shells, so it melted Y in place of Sm, and only the DFT relaxation tells the two apart. There Sm is trivalent, with its 4f electrons held in the core, so their levels are left out of the gap.", "check_against_measurements": "This method missed its check: for six elements, differences between mean shifts were 0.32 V off, where 0.25 was allowed and predicting no change gives 0.44. That supports a large change's direction, and not its size. The other quantities are unchecked. No measured shift was compared for Sm.", "limits": "There is no silicon channel, gate metal or fixed charge, and the layer was put at the interface by hand. The potentials have no explicit long-range electrostatics. PET-MAD's energies favour large dipoles more than r²SCAN's do, so it probably exaggerates differences between layers. The slab's free faces can set its gap. The melt's height is fixed by an assumed volume for each oxide, which the added thickness mostly repeats.", "note": "This is one small glass. Its step scatters from glass to glass by 0.6 to 1.2 V, depending on the layer, so only the mean of many is a prediction. A state's shares are as our DFT code divides it among the atoms, and another division would give other shares.", "caution": "Some of these results are doubtful; see the notes after them.", "zero_of_the_shifts": "The blank only adds HfO₂ to HfO₂, which should shift nothing, yet its vacuum step lies 0.26 ± 0.05 V from that of the stack with no layer, for an unknown cause. So the zero of these shifts is unsure by about that much, and those from the blank were mostly more negative than the measured ones.", "threshold_shift_of_all_cells_V": {"mean": -0.436, "standard_error": 0.072, "cells": 128, "mean_from_the_stack_with_no_layer": -0.172}, "r2SCAN": {"vacuum_step_hafnia_less_silica_eV": 0.436, "slab_gap_eV": 3.442, "highest_filled_state_shares": {"O": 0.96, "Si": 0.0, "Hf": 0.04, "Mg": 0.0, "Sm": 0.0}, "lowest_empty_state_shares": {"O": 0.61, "Si": 0.17, "Hf": 0.0, "Mg": 0.21, "Sm": 0.01}, "threshold_shift_V": -1.851, "largest_force_left_eV_per_angstrom": 0.43, "dopants": {"Mg": {"effective_coordination_number": 4.13, "oxygen_bond_angstrom": 2.017, "share_of_its_oxygens_on_Si": 0.43, "share_of_its_oxygens_on_Hf": 0.57}, "Sm": {"effective_coordination_number": 4.62, "oxygen_bond_angstrom": 2.272, "share_of_its_oxygens_on_Si": 0.53, "share_of_its_oxygens_on_Hf": 0.65}}, "Si_O_Si_bridges": 39, "oxygens_on_one_Si": 18, "O_O_bonds": 0}, "structure_from_the_learned_potentials": {"cell_angstrom": [10.5, 10.5, 28.0], "elements": "O O O O O Si Si O Si Si Si O Si Si O O O Si O Si Si O O Si Si Si O O O O O Si O O O O O O O O Si O O O Si O O O O O O O O Si O O O Si Si O Si Si Si O Si O Si O O O O O Hf O O O Hf O Hf O O O O O O O Hf O O O Hf Hf O O O O Hf O O O O O O Hf Hf O Hf O Hf O O Hf O O Hf Hf O O Hf O Hf O Hf O Hf O Hf O O Hf O Hf O O Hf O O O O O O O Hf Hf O O Mg Mg Sm O O O Sm Sm Mg O Mg O O O O Sm", "tags": "101011000000111100101101001100010011001110100001010111001011010010110110211222221212112212212221212111111112222111222112211211122212121221211211111111111111111111", "positions_angstrom": [[10.058, 7.315, 10.234], [6.463, 9.793, 5.051], [9.063, 6.148, 12.375], [7.145, 3.904, 5.432], [4.44, 6.853, 11.006], [9.379, 0.761, 8.831], [5.062, 9.721, 5.889], [4.737, 3.018, 5.975], [2.286, 0.317, 5.969], [1.471, 7.931, 7.238], [6.609, 5.971, 8.324], [3.157, 4.156, 7.705], [9.344, 5.648, 13.915], [9.993, 5.911, 11.083], [1.57, 8.216, 8.873], [4.999, 3.956, 14.749], [5.326, 6.929, 7.95], [5.747, 4.28, 6.167], [8.28, 4.671, 17.397], [3.699, 2.698, 7.165], [0.434, 8.683, 10.096], [5.264, 3.132, 10.711], [3.79, 0.089, 5.333], [3.53, 4.189, 15.439], [8.681, 3.822, 6.0], [6.807, 9.943, 8.318], [10.041, 9.93, 9.503], [5.413, 9.823, 11.898], [4.597, 8.189, 5.78], [6.177, 4.528, 7.718], [0.676, 4.201, 8.344], [4.097, 2.302, 10.016], [8.748, 3.639, 7.62], [8.982, 10.395, 5.112], [0.939, 5.395, 11.628], [6.702, 5.966, 9.895], [1.889, 9.407, 6.68], [8.011, 6.479, 7.604], [9.779, 2.177, 9.537], [7.731, 0.704, 8.808], [2.173, 4.322, 8.964], [4.516, 2.015, 8.384], [2.997, 5.687, 15.42], [9.978, 0.842, 7.328], [9.97, 1.032, 5.712], [5.452, 10.163, 7.428], [8.366, 7.775, 5.289], [2.597, 3.074, 9.966], [2.732, 6.909, 6.986], [3.38, 10.376, 13.588], [0.962, 0.732, 5.105], [5.463, 1.534, 13.316], [3.768, 1.128, 11.163], [4.473, 0.461, 12.538], [9.45, 2.54, 5.353], [2.49, 1.681, 6.842], [6.757, 7.637, 11.875], [7.912, 9.303, 5.63], [6.728, 9.129, 11.318], [6.537, 9.105, 9.677], [9.066, 6.73, 6.344], [5.977, 6.367, 11.301], [4.341, 6.862, 6.64], [4.889, 5.607, 5.735], [8.372, 9.767, 13.548], [9.337, 5.275, 5.662], [9.734, 3.695, 8.922], [8.118, 9.71, 11.919], [0.046, 7.358, 6.674], [2.539, 5.727, 9.6], [9.354, 4.747, 10.093], [7.828, 9.237, 7.264], [9.364, 9.4, 21.409], [10.284, 3.16, 16.392], [3.944, 5.932, 19.171], [10.477, 0.65, 21.129], [6.696, 7.649, 22.5], [5.544, 2.399, 22.939], [4.105, 2.398, 21.419], [2.736, 9.391, 22.882], [7.713, 2.939, 14.72], [0.292, 5.9, 22.945], [6.189, 5.218, 12.375], [5.545, 5.903, 22.939], [1.571, 8.938, 15.633], [9.18, 2.374, 19.202], [6.696, 4.15, 22.505], [2.735, 5.894, 22.893], [3.843, 9.442, 19.251], [10.478, 4.148, 21.132], [9.361, 2.4, 21.412], [8.546, 7.526, 18.676], [2.699, 0.648, 20.934], [5.225, 4.148, 21.123], [2.736, 2.39, 22.898], [9.683, 7.88, 17.071], [9.363, 5.9, 21.408], [1.384, 2.604, 18.603], [0.292, 2.397, 22.949], [2.961, 0.828, 17.142], [3.88, 2.342, 19.283], [8.945, 9.397, 19.29], [6.288, 0.676, 18.668], [2.09, 0.742, 18.94], [5.223, 3.574, 12.722], [8.404, 0.4, 16.619], [6.836, 1.09, 15.213], [5.226, 7.646, 21.114], [4.107, 5.896, 21.418], [2.702, 7.636, 20.933], [7.983, 2.403, 22.877], [4.644, 7.771, 18.542], [9.745, 9.178, 14.13], [9.452, 5.887, 19.31], [1.444, 7.645, 22.518], [1.443, 4.145, 22.525], [7.952, 4.15, 20.92], [0.434, 1.675, 12.962], [2.82, 4.206, 18.77], [7.952, 0.654, 20.92], [6.693, 0.65, 22.502], [5.762, 5.867, 16.532], [8.198, 0.687, 18.706], [7.983, 9.4, 22.87], [9.934, 4.024, 18.204], [0.512, 0.869, 15.365], [4.899, 1.572, 17.629], [2.7, 4.137, 20.941], [0.293, 9.397, 22.946], [4.109, 9.396, 21.411], [1.26, 5.145, 17.936], [1.445, 0.646, 22.52], [0.562, 10.369, 18.1], [10.48, 7.65, 21.124], [6.956, 4.434, 15.994], [5.545, 9.4, 22.932], [7.984, 5.903, 22.872], [4.23, 8.192, 16.684], [7.954, 7.647, 20.917], [5.212, 0.261, 16.031], [6.34, 2.537, 16.712], [5.223, 0.65, 21.117], [9.683, 2.324, 14.6], [10.32, 9.736, 16.36], [8.422, 0.863, 13.832], [2.388, 3.174, 14.804], [1.598, 2.236, 16.401], [2.836, 5.853, 11.537], [1.315, 6.742, 16.194], [9.943, 4.096, 13.68], [7.064, 9.393, 14.45], [3.658, 3.557, 16.997], [1.44, 3.513, 12.776], [6.259, 7.714, 15.804], [3.538, 7.308, 9.35], [0.083, 6.374, 14.602], [3.421, 9.837, 15.806], [3.446, 4.299, 12.465], [7.95, 5.811, 14.762], [6.642, 7.893, 18.069], [1.237, 9.059, 11.408], [1.158, 10.149, 13.36]]}, "structure_after_r2SCAN": {"cell_angstrom": [10.5, 10.5, 28.0], "elements": "O O O O O Si Si O Si Si Si O Si Si O O O Si O Si Si O O Si Si Si O O O O O Si O O O O O O O O Si O O O Si O O O O O O O O Si O O O Si Si O Si Si Si O Si O Si O O O O O Hf O O O Hf O Hf O O O O O O O Hf O O O Hf Hf O O O O Hf O O O O O O Hf Hf O Hf O Hf O O Hf O O Hf Hf O O Hf O Hf O Hf O Hf O Hf O O Hf O Hf O O Hf O O O O O O O Hf Hf O O Mg Mg Sm O O O Sm Sm Mg O Mg O O O O Sm", "tags": "101011000000111100101101001100010011001110100001010111001011010010110110211222221212112212212221212111111112222111222112211211122212121221211211111111111111111111", "positions_angstrom": [[9.976, 7.281, 10.001], [6.463, 9.793, 5.051], [8.975, 6.276, 12.2], [7.145, 3.904, 5.432], [4.407, 6.836, 11.014], [9.377, 0.757, 8.833], [5.062, 9.721, 5.889], [4.737, 3.018, 5.975], [2.286, 0.317, 5.969], [1.471, 7.931, 7.238], [6.609, 5.971, 8.324], [3.157, 4.156, 7.705], [9.276, 5.75, 13.736], [9.928, 5.943, 10.959], [1.573, 8.232, 8.853], [4.599, 3.865, 14.678], [5.326, 6.929, 7.95], [5.747, 4.28, 6.167], [7.523, 4.895, 17.326], [3.699, 2.698, 7.165], [0.38, 8.626, 10.018], [5.222, 3.002, 10.728], [3.79, 0.089, 5.333], [3.107, 4.218, 15.23], [8.681, 3.822, 6.0], [6.807, 9.943, 8.318], [10.034, 9.926, 9.49], [4.993, 9.689, 11.747], [4.597, 8.189, 5.78], [6.177, 4.528, 7.718], [0.676, 4.201, 8.344], [4.019, 2.271, 10.002], [8.748, 3.639, 7.62], [8.982, 10.395, 5.112], [0.872, 5.437, 11.494], [6.693, 5.986, 9.895], [1.889, 9.407, 6.68], [8.011, 6.479, 7.604], [9.803, 2.17, 9.525], [7.733, 0.688, 8.821], [2.172, 4.362, 8.952], [4.516, 2.015, 8.384], [2.652, 5.715, 14.956], [9.978, 0.842, 7.328], [9.97, 1.032, 5.712], [5.452, 10.163, 7.428], [8.366, 7.775, 5.289], [2.543, 3.089, 9.927], [2.732, 6.909, 6.986], [2.991, 10.376, 13.466], [0.962, 0.732, 5.105], [5.104, 1.438, 13.194], [3.499, 1.084, 11.04], [4.121, 0.379, 12.424], [9.45, 2.54, 5.353], [2.49, 1.681, 6.842], [6.672, 7.697, 11.847], [7.912, 9.303, 5.63], [6.416, 9.151, 11.252], [6.365, 9.098, 9.612], [9.066, 6.73, 6.344], [5.947, 6.371, 11.306], [4.341, 6.862, 6.64], [4.889, 5.607, 5.735], [7.874, 9.954, 13.417], [9.337, 5.275, 5.662], [9.735, 3.684, 8.908], [7.706, 9.961, 11.782], [0.046, 7.358, 6.674], [2.551, 5.758, 9.582], [9.288, 4.72, 10.052], [7.828, 9.237, 7.264], [8.639, 9.649, 21.236], [9.554, 3.403, 16.157], [3.198, 6.132, 19.002], [9.752, 0.899, 20.957], [5.97, 7.899, 22.327], [4.819, 2.649, 22.766], [3.379, 2.647, 21.247], [2.011, 9.641, 22.709], [7.042, 3.129, 14.219], [-0.433, 6.15, 22.772], [6.134, 5.206, 12.351], [4.819, 6.152, 22.766], [1.003, 9.178, 15.469], [8.507, 2.626, 19.001], [5.971, 4.4, 22.332], [2.01, 6.144, 22.72], [3.056, 9.742, 19.086], [9.752, 4.397, 20.96], [8.636, 2.649, 21.239], [7.773, 7.768, 18.575], [1.974, 0.898, 20.761], [4.499, 4.397, 20.95], [2.01, 2.64, 22.725], [8.388, 8.258, 16.735], [8.638, 6.149, 21.235], [0.767, 2.745, 18.341], [-0.433, 2.646, 22.776], [2.42, 1.076, 16.925], [3.257, 2.548, 19.099], [8.239, 9.662, 19.122], [5.57, 0.908, 18.538], [1.543, 0.84, 18.726], [5.219, 3.521, 12.722], [7.773, 0.536, 16.504], [6.315, 1.27, 15.06], [4.5, 7.895, 20.941], [3.382, 6.145, 21.246], [1.977, 7.885, 20.761], [7.258, 2.653, 22.704], [3.825, 7.989, 18.536], [9.173, 9.264, 14.021], [8.829, 6.171, 19.111], [0.719, 7.894, 22.346], [0.717, 4.394, 22.352], [7.227, 4.399, 20.747], [-0.037, 1.655, 12.815], [2.154, 4.33, 18.605], [7.227, 0.903, 20.747], [5.968, 0.9, 22.33], [5.434, 6.249, 15.748], [7.482, 0.956, 18.549], [7.258, 9.65, 22.697], [9.23, 4.283, 17.994], [-0.198, 1.069, 15.291], [4.336, 1.876, 17.402], [1.974, 4.387, 20.768], [-0.432, 9.647, 22.773], [3.384, 9.646, 21.238], [0.65, 5.3, 17.687], [0.719, 0.895, 22.348], [0.075, 10.336, 17.932], [9.755, 7.9, 20.952], [6.546, 4.674, 15.648], [4.819, 9.649, 22.76], [7.259, 6.153, 22.699], [3.467, 8.285, 16.623], [7.229, 7.897, 20.744], [4.721, 0.361, 15.938], [5.946, 2.688, 16.535], [4.497, 0.899, 20.945], [9.194, 2.527, 14.323], [9.659, 9.87, 16.223], [7.958, 1.023, 13.755], [1.95, 3.166, 14.715], [0.911, 2.421, 16.279], [2.807, 5.844, 11.593], [1.254, 6.911, 16.042], [9.857, 4.205, 13.434], [6.504, 9.626, 14.198], [3.209, 3.849, 16.869], [1.286, 3.375, 12.497], [5.792, 8.293, 15.887], [3.51, 7.373, 9.408], [-0.073, 6.618, 14.412], [2.864, 10.047, 15.701], [3.396, 4.192, 12.37], [7.94, 5.659, 14.598], [5.792, 8.014, 18.199], [1.131, 8.894, 11.371], [0.694, 10.096, 13.272]]}, "notes_on_the_results": {"known_limit": "Where our DFT code holds a lanthanide's 4f shell in the core, it uses pslibrary's PAW files with an added f projector. That projector was set by agreement with VASP, so a repeat in VASP isn't wholly independent. "}, "run_times": ["melt and quench of 2 cells with the learned potential PET-MAD, 64 runs (162 atoms): 2,073 to 5,385 s each on 4 vCPUs (AMD EPYC, Intel Xeon).", "r²SCAN relaxation in our DFT code, 128 runs (162 atoms): 126 to 837 s each on 16 vCPUs (AMD EPYC, Intel Xeon).", "HSE06 single point in our DFT code, 4 runs (162 atoms): 454 to 574 s each on 16 vCPUs (AMD EPYC)."]}